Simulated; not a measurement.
{"property": "hyperfine couplings of a paramagnetic defect, as ESR and ENDOR would see them", "host": "β-Si₃N₄", "formula": "Si3N4", "defect": "Al on a site of Si next to Ti on a site of Si", "symbol": "Al_Si–Ti_Si", "charge": 0, "spin_S": "1/2", "method": "Every coupling is calculated by DFT, and not measured, in the plane-wave PAW program VASP 6.6.1 (a patched build), with the tensors as in Szász, Hornos, Marsman and Gali (Phys. Rev. B 88, 075202). Each is under its method's name: the screened hybrid HSE06; DD-PBE0, an unscreened hybrid with a share of 1/ε∞ = 0.248 of exact exchange (with ε∞ from r²SCAN in our DFT code); the meta-GGA r²SCAN; or the GGA PBEsol. With less exact exchange a trapped carrier tends to spread further. The cell has 168 sites, on r²SCAN's lattice from our DFT code, with the Γ point alone, a cutoff of 400 eV and the PAW files Al_GW, N, Si_GW and Ti_sv. The starting structure and the spin came from an earlier search over sites, shapes and spins, in r²SCAN and HSE06 in our DFT code. HSE06 relaxed it at that spin, aiming at forces under 0.05 eV/Å. Each method was then made self-consistent at that one structure and spin, from HSE06's orbitals. The contact term includes VASP's perturbative term for the core's polarisation at N and Ti, which VASP finds with a GGA's potential in every method. It leaves out the frozen core's polarisation at Al and Si. The calculation is scalar-relativistic, with no spin–orbit coupling, and so has no g shift and no orbital term. It has no vibrations either. Nuclear spins, moments and abundances are from EasySpin's table, after Stone (IAEA INDC(NDS)-0658 and 0650).", "lab_check": "For nuclei other than transition-metal guests' own, the method passed its check against 73 measured couplings of 45 centres: HSE06's median error in a coupling's size was 7%, with 65 within 30%. DD-PBE0's was 7%, r²SCAN's 10% and PBEsol's 19%. HSE06's median error in 16 measured quadrupole couplings' sizes was 8%, and 58 of 71 centres had the point group of their source's model. Signs weren't checked, and many of the measured values were read from abstracts or from others' tables. Another 8 measured centres have no finished calculation.", "known_error": "In tests in HSE06 on a few centres, the largest coupling of the atom with the most spin changed by up to 7% in a cell twice as large (5 centres, in SiC, AlN, Si₃N₄ and HfO₂), by up to 3% with a higher cutoff and finer grids (9 centres), and by under 1% when relaxed further (10). In the first two of those tests, weaker couplings changed by up to 11% and 6%. All of those were at the Γ point. For five more centres in smaller cells of InGaZnO₄, In₂O₃ and ZnO, three of them at a mean-value point, the higher cutoff and finer grids changed none by over 4%. In narrower gaps the spin reaches further, and the errors are larger: for Se⁺ in Si, in PBEsol, 512 sites on a mesh changed the nearest Si's coupling by about 20%, and a weaker one by over a factor of two. Each PAW file was tested on a few small radicals or free ions, against all-electron X2C in PySCF in the same functional, with the coupling's operator by our own code. Each isotope below has VASP's error in a for the worst test with s-like spin, and for the worst with pure p or d spin, whose a comes from polarisation alone, where there was such a test. Those errors are percentages of the all-electron HSE06 value, and a positive one lies on the side away from zero. With p or d spin, much of r²SCAN's and PBEsol's difference from HSE06 in a is this error in the core's treatment, so b and the atoms' spins compare the functionals more fairly. The field gradients weren't tested in that way. Quadrupole couplings of B, Zn, Ga, Ge and In may be somewhat off. Searching 61 defects again, with three times the random moves, found a lower state at 7 of their 183 stable charges (4%).", "definitions": "Couplings are for H = S·A·I, with the state's whole spin S, and include the sign of the isotope's magnetic moment. The isotropic part a is the contact term. The axial part b is half of the dipolar principal value of largest size, so an axial tensor has a + 2b along its axis and a − b across it. At g = 2, 28.0 MHz splits a line by 1 mT. Vzz is the electric field gradient's principal value of largest size, and η is |Vxx − Vyy|/|Vzz|. In the methods other than HSE06, b and Vzz are from the principal values whose axes lie nearest to HSE06's. An atom's spin is the net spin, in electrons, of all the space that is nearer to it than to any other atom, so a vacancy's is shared among its neighbours. The parts by angular momentum are those within its PAW sphere, which misses much of a diffuse orbital and can take in some of a neighbour's. Places are in Å from the defect's middle. They and the axes are in the Cartesian frame of the primitive cell below. A small v is a vacancy.", "notes": ["The quadrupole coupling of Al may be somewhat too small, through its PAW file."], "structure_in_HSE06": {"in_words": "One Al lies on a 4-fold site of Si, with 4 N at 1.81 to 1.90 Å. One Ti lies on a 4-fold site of Si, with 4 N at 1.83 to 1.89 Å. Those two atoms are 3.10 Å apart.", "atoms_as_element_x_y_z_spin": ["Al 0.10 -1.36 0.74 0.00", "Ti -0.10 1.36 -0.74 0.00", "N -1.31 -2.49 0.72 0.00", "N 0.14 -0.45 -0.83 0.01", "N 0.14 -0.40 2.28 0.01", "N 1.67 1.99 -0.73 0.00", "N -0.96 1.79 -2.36 0.00", "N -0.95 1.77 0.89 0.00", "N 1.61 -2.51 0.74 0.69"]}, "spin_on_all_atoms_by_element": {"HSE06": {"Al": 0.0, "N": 1.01, "Si": 0.0, "Ti": 0.0}, "DD-PBE0": {"Al": 0.0, "N": 1.0, "Si": 0.0, "Ti": 0.0}, "r²SCAN": {"Al": 0.0, "N": 1.01, "Si": -0.01, "Ti": 0.0}, "PBEsol": {"Al": 0.0, "N": 1.0, "Si": 0.01, "Ti": 0.0}}, "isotopes": {"²⁷Al": {"I": "5/2", "γ/2π_MHz/T": 11.103, "Q_barn": 0.1466, "natural_abundance_percent": 100.0, "tests_on_radicals": {"with s-like spin": {"all_electron_a_in_HSE06_MHz": 640, "VASP's_error_percent": {"HSE06": -1, "r²SCAN": -5, "PBEsol": 0}}, "with pure p spin": {"all_electron_a_in_HSE06_MHz": -118, "VASP's_error_percent": {"HSE06": 4, "r²SCAN": 11, "PBEsol": -4}}, "VASP's_error_in_b_in_HSE06_percent": 0}}, "⁴⁷Ti": {"I": "5/2", "γ/2π_MHz/T": -2.404, "Q_barn": 0.302, "natural_abundance_percent": 7.44, "tests_on_radicals": {"with pure d spin": {"all_electron_a_in_HSE06_MHz": 54.8, "VASP's_error_percent": {"HSE06": 21, "r²SCAN": -7}}, "with s-like spin": {"all_electron_a_in_HSE06_MHz": -40.1, "VASP's_error_percent": {"HSE06": -18, "r²SCAN": 28, "PBEsol": -20}}, "VASP's_error_in_b_in_HSE06_percent": 6}}, "¹⁴N": {"I": "1", "γ/2π_MHz/T": 3.078, "Q_barn": 0.02044, "natural_abundance_percent": 99.632, "tests_on_radicals": {"with s-like spin": {"all_electron_a_in_HSE06_MHz": 127, "VASP's_error_percent": {"HSE06": 2, "r²SCAN": 13, "PBEsol": 5}}, "with pure p spin": {"all_electron_a_in_HSE06_MHz": 26.2, "VASP's_error_percent": {"HSE06": 6, "r²SCAN": 67, "PBEsol": 22}}, "VASP's_error_in_b_in_HSE06_percent": 3}}, "²⁹Si": {"I": "1/2", "γ/2π_MHz/T": -8.465, "natural_abundance_percent": 4.6832, "tests_on_radicals": {"with s-like spin": {"all_electron_a_in_HSE06_MHz": -416, "VASP's_error_percent": {"HSE06": 1, "r²SCAN": -5, "PBEsol": 2}}, "with pure p spin": {"all_electron_a_in_HSE06_MHz": -145, "VASP's_error_percent": {"HSE06": 3, "r²SCAN": -15, "PBEsol": 8}}, "VASP's_error_in_b_in_HSE06_percent": -1}}}, "about_the_shells": "No symmetry was imposed on the runs. The approximate point group has those of the crystal's operations that keep the nearby atoms within 0.07 Å (0.2 Å in a flexible network, if its bonds match), and the main spins and their couplings within 15%, in HSE06 or on a mesh if one was run. Spins and tensors are averaged over it, since the supercell and its k-point often have less symmetry than the defect. Where they split like nuclei by more than that, the group found is too low. A shell is the nuclei of one element that lie about as far from the defect's middle and whose principal values match within about 5% of the largest, by symmetry or by chance. Its values are their mean, and its place, neighbours and axis are those of one of them. Only the defect's own atoms, those with the most spin and the most strongly coupled are given, and none that lies nearly as close to the defect's image in the next cell. The values are for one frozen structure, whose spin can be gathered on fewer atoms than ESR finds. A real centre that hops or tunnels between like distortions shows their average, and one on another of the host's sites may differ.", "approximate_point_group": "C1", "shells": [{"nucleus": "²⁷Al", "count": 1, "role": "the defect's own", "place_Å": "0.10 -1.36 0.74", "from_the_nearest_atom_with_the_most_spin_Å": 1.9, "neighbours": "4 N at 1.81 to 1.90 Å", "spin_on_each_atom": {"HSE06": -0.002, "DD-PBE0": -0.002, "r²SCAN": -0.003, "PBEsol": -0.001}, "spin_in_its_sphere_in_HSE06": {"s": -0.002, "p": -0.004, "d": 0.002}, "isotropic_a_MHz": {"HSE06": -19.4, "DD-PBE0": -19.5, "r²SCAN": -18.1, "PBEsol": -12.8}, "axial_b_MHz": {"HSE06": 0.45, "DD-PBE0": 0.46, "r²SCAN": 0.34, "PBEsol": 0.33}, "principal_values_in_HSE06_MHz": [-20.0, -19.7, -18.5], "axis_of_b_in_HSE06": "-0.70 0.71 0.02", "quadrupole_coupling_eQVzz/h_MHz": {"HSE06": 7.79, "DD-PBE0": 7.83, "r²SCAN": 6.92, "PBEsol": 6.03}, "η_in_HSE06": 0.54}, {"nucleus": "⁴⁷Ti", "count": 1, "role": "the defect's own", "place_Å": "-0.10 1.36 -0.74", "from_the_nearest_atom_with_the_most_spin_Å": 4.48, "neighbours": "4 N at 1.83 to 1.89 Å", "spin_on_each_atom": {"HSE06": -0.001, "DD-PBE0": -0.001, "r²SCAN": -0.002, "PBEsol": -0.002}, "spin_in_its_sphere_in_HSE06": {"d": -0.001}, "isotropic_a_MHz": {"HSE06": 0.06, "DD-PBE0": 0.02, "r²SCAN": 0.18, "PBEsol": 0.23}, "core's_part_of_a_in_HSE06_MHz": -0.07, "axial_b_MHz": {"HSE06": -0.04, "DD-PBE0": -0.04, "r²SCAN": -0.03, "PBEsol": -0.03}, "principal_values_in_HSE06_MHz": [0.12, 0.07, -0.01], "quadrupole_coupling_eQVzz/h_MHz": {"HSE06": -22.3, "DD-PBE0": -22.4, "r²SCAN": -22.6, "PBEsol": -21.9}, "η_in_HSE06": 0.86}, {"nucleus": "¹⁴N", "count": 1, "role": "the one with the most spin in HSE06", "place_Å": "1.61 -2.51 0.74", "neighbours": "2 Si at 1.77 Å and 1 Al at 1.90 Å", "spin_on_each_atom": {"HSE06": 0.687, "DD-PBE0": 0.691, "r²SCAN": 0.596, "PBEsol": 0.434}, "spin_in_its_sphere_in_HSE06": {"s": 0.018, "p": 0.461}, "isotropic_a_MHz": {"HSE06": 24.5, "DD-PBE0": 24.1, "r²SCAN": 38.7, "PBEsol": 11.4}, "core's_part_of_a_in_HSE06_MHz": -33.9, "axial_b_MHz": {"HSE06": 34.1, "DD-PBE0": 34.3, "r²SCAN": 30.3, "PBEsol": 21.2}, "principal_values_in_HSE06_MHz": [92.6, -9.58, -9.5], "axis_of_b_in_HSE06": "0.01 0.00 1.00", "quadrupole_coupling_eQVzz/h_MHz": {"HSE06": 3.95, "DD-PBE0": 3.99, "r²SCAN": 3.16, "PBEsol": 1.74}, "η_in_HSE06": 0.51}, {"nucleus": "²⁹Si", "count": 1, "place_Å": "3.21 -1.75 0.72", "from_the_nearest_atom_with_the_most_spin_Å": 1.77, "neighbours": "4 N at 1.72 to 1.77 Å", "spin_on_each_atom": {"HSE06": 0.0, "DD-PBE0": 0.0, "r²SCAN": -0.002, "PBEsol": 0.001}, "spin_in_its_sphere_in_HSE06": {"s": -0.003, "p": -0.007, "d": 0.005}, "isotropic_a_MHz": {"HSE06": 25.3, "DD-PBE0": 25.3, "r²SCAN": 23.0, "PBEsol": 15.8}, "axial_b_MHz": {"HSE06": 0.17, "DD-PBE0": 0.17, "r²SCAN": 0.17, "PBEsol": 0.2}, "principal_values_in_HSE06_MHz": [25.6, 25.3, 25.0], "axis_of_b_in_HSE06": "0.19 0.98 0.04"}, {"nucleus": "²⁹Si", "count": 1, "place_Å": "1.34 -4.27 0.73", "from_the_nearest_atom_with_the_most_spin_Å": 1.77, "neighbours": "4 N at 1.72 to 1.77 Å", "spin_on_each_atom": {"HSE06": 0.001, "DD-PBE0": 0.001, "r²SCAN": -0.001, "PBEsol": 0.003}, "spin_in_its_sphere_in_HSE06": {"s": -0.003, "p": -0.007, "d": 0.005}, "isotropic_a_MHz": {"HSE06": 24.8, "DD-PBE0": 24.8, "r²SCAN": 22.7, "PBEsol": 15.2}, "axial_b_MHz": {"HSE06": 0.22, "DD-PBE0": 0.22, "r²SCAN": 0.22, "PBEsol": 0.23}, "principal_values_in_HSE06_MHz": [25.2, 24.6, 24.5], "axis_of_b_in_HSE06": "-0.69 0.72 -0.05"}, {"nucleus": "¹⁴N", "count": 1, "place_Å": "1.53 -2.46 3.54", "from_the_nearest_atom_with_the_most_spin_Å": 2.8, "neighbours": "3 Si at 1.74 to 1.76 Å", "spin_on_each_atom": {"HSE06": 0.119, "DD-PBE0": 0.118, "r²SCAN": 0.123, "PBEsol": 0.105}, "spin_in_its_sphere_in_HSE06": {"s": 0.004, "p": 0.088}, "isotropic_a_MHz": {"HSE06": 8.02, "DD-PBE0": 7.91, "r²SCAN": 9.81, "PBEsol": 4.59}, "core's_part_of_a_in_HSE06_MHz": -6.63, "axial_b_MHz": {"HSE06": 6.78, "DD-PBE0": 6.72, "r²SCAN": 6.86, "PBEsol": 5.45}, "principal_values_in_HSE06_MHz": [21.6, 1.25, 1.24], "axis_of_b_in_HSE06": "0.00 0.00 1.00", "quadrupole_coupling_eQVzz/h_MHz": {"HSE06": -1.19, "DD-PBE0": -1.2, "r²SCAN": -1.19, "PBEsol": -1.31}, "η_in_HSE06": 0.06}, {"nucleus": "¹⁴N", "count": 1, "place_Å": "1.54 -2.46 -2.12", "from_the_nearest_atom_with_the_most_spin_Å": 2.86, "neighbours": "3 Si at 1.74 to 1.76 Å", "spin_on_each_atom": {"HSE06": 0.093, "DD-PBE0": 0.092, "r²SCAN": 0.1, "PBEsol": 0.09}, "spin_in_its_sphere_in_HSE06": {"s": 0.003, "p": 0.069}, "isotropic_a_MHz": {"HSE06": 5.72, "DD-PBE0": 5.62, "r²SCAN": 7.41, "PBEsol": 3.47}, "core's_part_of_a_in_HSE06_MHz": -5.21, "axial_b_MHz": {"HSE06": 5.35, "DD-PBE0": 5.3, "r²SCAN": 5.65, "PBEsol": 4.71}, "principal_values_in_HSE06_MHz": [16.4, 0.37, 0.37], "axis_of_b_in_HSE06": "0.00 0.01 1.00", "quadrupole_coupling_eQVzz/h_MHz": {"HSE06": -1.43, "DD-PBE0": -1.44, "r²SCAN": -1.39, "PBEsol": -1.43}, "η_in_HSE06": 0.06}, {"nucleus": "²⁹Si", "count": 1, "place_Å": "3.14 -1.77 3.62", "from_the_nearest_atom_with_the_most_spin_Å": 3.34, "neighbours": "4 N at 1.73 to 1.74 Å", "spin_on_each_atom": {"HSE06": 0.0, "DD-PBE0": 0.0, "r²SCAN": 0.0, "PBEsol": 0.001}, "spin_in_its_sphere_in_HSE06": {"s": -0.001, "p": -0.001, "d": 0.001}, "isotropic_a_MHz": {"HSE06": 5.3, "DD-PBE0": 5.23, "r²SCAN": 5.91, "PBEsol": 4.45}, "axial_b_MHz": {"HSE06": -0.52, "DD-PBE0": -0.52, "r²SCAN": -0.48, "PBEsol": -0.35}, "principal_values_in_HSE06_MHz": [5.93, 5.71, 4.26], "axis_of_b_in_HSE06": "0.45 0.33 0.83"}], "agreement_between_methods": {"about": "Each is against HSE06. The overlap is 1 − Σ|s − s′|/Σ(|s| + |s′|) over all atoms, and is 1 where their spins are the same. The counts and the mean are over the shells above that have a principal value of 5 MHz or more in HSE06, and the mean is of the changes' sizes, in the principal value whose axis lies nearest to that of HSE06's largest. DD-PBE0 has nearly HSE06's share of exact exchange in this host, so their agreement is little test.", "DD-PBE0": {"overlap_of_the_atoms'_spins": 1.0, "shells_with_the_same_sign_of_a": "7 of 7", "same_strongest_shell": true, "mean_change_in_the_largest_principal_value_percent": 1}, "r²SCAN": {"overlap_of_the_atoms'_spins": 0.9, "shells_with_the_same_sign_of_a": "7 of 7", "same_strongest_shell": true, "mean_change_in_the_largest_principal_value_percent": 9}, "PBEsol": {"overlap_of_the_atoms'_spins": 0.73, "shells_with_the_same_sign_of_a": "7 of 7", "same_strongest_shell": true, "mean_change_in_the_largest_principal_value_percent": 31}}, "host_crystal": {"space_group": "P6_3/m", "primitive_cell_Å": ["0.0000 0.0000 -2.9061", "3.8027 -6.5865 0.0000", "-7.6055 0.0000 0.0000"], "supercell_matrix": [[0, 2, 1], [0, 1, -1], [-4, -1, 0]], "nearest_image_Å": 13.2}, "run_times": ["a rough start in PBEsol or PBEsol+U, an HSE06 relaxation, and the couplings in HSE06 and then in the three other methods, in VASP (168 atoms): 3,244 s on 16 vCPUs (Intel Xeon)."]}